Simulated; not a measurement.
{"formula": "LaGe3", "space_group": "R-3m", "property": "optical response and colour of a metal", "method": {"name": "r²SCAN", "program": "dft", "known_error": "In our tests on 21 metals, its reflectance near 633 nm missed the measured one by 4 percentage points in the median, but by 19 to 28 in copper, TiN and AuAl₂, and in an earlier test by 38 in VN."}, "notes": ["The spectrum is that of independent particles, without local fields or spin–orbit coupling. The free electrons' damping isn't calculated, but taken as 0.1 eV. The transitions between bands are smeared by 0.1 eV, and their lifetimes, which would smooth peaks and dips, are left out.", "A reflectance is a flat surface's at normal incidence, and the colour is that of its mirror reflection in daylight. They and ε are means over polarisations. The film is free-standing and has that mean ε, and the sunlight is AM1.5G. The sphere is far smaller than the wavelength, and a value for a range is a mean over photon energy.", "r²SCAN misplaces the f levels of La, so the transitions from or to them are unreliable.", "The lowest plasmon is taken as the first energy at which ε₁ rises through zero with an ε₂ under 2, or under 5 if that zero is sharp. The strongest peak of energy loss can lie far higher. Over 8 eV ε₁ often grazes zero, so the plasmon can be many eV wide, and another zero could have counted. Its energy hasn't been tested against measurement."], "caution": "The crystal's structure or ground state is in some doubt; see the notes after the results.", "values": {"unscreened_plasma_energy_of_free_electrons_eV": 5.19, "least_unscreened_plasma_energy_over_polarisations_eV": 4.14, "polarisation_of_plasmon_and_onset": "along c", "lowest_plasmon_eV": 14.64, "interband_onset_eV": null, "reflectance_percent": {"450 nm": 60, "550 nm": 61, "633 nm": 62, "650 nm": 62}, "permittivity_at_633_nm": {"ε1": -6.8, "ε2": 19}, "interband_ε2": {"0.5 eV": 126, "0.75 eV": 84, "1 eV": 49, "1.25 eV": 32, "1.5 eV": 23, "2 eV": 19, "3 eV": 16, "5 eV": 7.7}, "plasmonic_quality_−ε1/ε2_at_633_nm": 0.37, "colour_CIELAB": {"L*": 83, "a*": 0, "b*": 1, "C*": 1}, "sunlight_absorbed_by_an_opaque_piece_percent": 31, "daylight_through_a_10_nm_film_percent": 22, "width_of_hyperbolic_range_eV": 0.0, "absorption_of_a_small_sphere_in_water_um2_per_um3": {"400 to 700 nm": 13, "700 to 1350 nm": 3.7}, "mean_interband_ε2_from_800_to_2500_nm": 57}, "structure": {"cell": {"a": 6.425, "c": 22.12}, "sites": [["La", "3a", 0, 0, 0], ["La", "6c", 0, 0, 0.2167], ["Ge", "9e", 0.5, 0, 0], ["Ge", "18h", 0.1361, 0.8639, 0.5575]], "relaxed_in": "r²SCAN", "starting_structure": "a calculated one from the Open Quantum Materials Database"}, "ground_state": {"method": "r²SCAN", "program": "dft", "energy_above_hull_meV_per_atom": 101, "magnetic_order": "none"}, "notes_on_the_results": {"notes": ["The free electrons' plasma energy is 5.19 eV (4.1 across c and 6.8 along c). The plasmon is given for light polarised along c, where the crystal conducts best. With the transitions between bands, the lowest plasmon lies at 14.64 eV, where that polarisation's ε₁ rises through zero and ε₂, with the free electrons' part, is 0.31.", "For light polarised along c, the ε₂ of the transitions between bands is already over 1 at 0.3 eV, the lowest energy that is looked at, so no onset is given. A clear window, in which it stays under 1 just above the plasmon, is looked for only where the plasmon lies under 5 eV.", "At 633 nm, by axis, ε is 0.98 + 20i across c and −23 + 16i along c. Depending on the polarisation, it reflects 53% across c and 80% along c, a contrast of 27 points.", "The absorption of a small sphere of it in water has no strong, clear peak between 0.5 and 5 eV, but rises to 68 μm² per μm³ by 5 eV. The sphere's plasmon needs ε₁ near −3.5 and a small ε₂.", "From 1.90 eV to 2.45 eV, ε₁ is negative for one polarisation and positive for another. But to count as hyperbolic it has to be larger in size than ε₂ in both, and no such range is 0.05 eV wide. Within that stretch it comes nearest at 2.20 eV, where ε is 1.3 + 21i across c and −18 + 14i along c.", "The remaining notes are on the crystal's structure and ground state.", "Another structure of this formula, one built by analogy in space group Cmcm, lies 22 meV per atom below the crystal."]}, "run_times": {"this_property": ["r²SCAN single point with independent-particle optics (12 atoms, 245 k-points, 111 empty bands): 62 min on 4 vCPUs (AMD EPYC)."]}}